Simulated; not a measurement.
{"material": "Sc on ZnSe(110)", "family": "semiconductors under one contact", "design": {"semiconductor": "ZnSe", "face": "(110)", "contact": "Sc"}, "name": "Sc on ZnSe(110)", "semiconductor": "ZnSe", "semiconductor_face": "(110)", "contact": "Sc", "contact_structure": "hcp", "contact_space_group": "P6_3/mmc", "spin": "none, so any magnetic order is left out", "terminating_element": null, "segregated_element": null, "method": "Periodic cells of alternating semiconductor and contact, each with two interfaces and its own orientation of the contact, which takes the strain. The learned potential PET-MAD chose each cell's endings and arrangement. Our DFT code then relaxed all but the semiconductor's middle in r²SCAN (PAW, 480 eV). A barrier joins r²SCAN's Fermi level to the bulk's HSE06 band edges through the electrostatic potential in that middle, with spin–orbit coupling in the valence edge. It and the interface energy are means of the cell's two interfaces. The interface energy is against the bulk semiconductor and the strained contact, whose strain energy is the learned potential's, at the chemical potentials given, which are in the middle of any range that is left free, and against the pure element for any added atoms. That with no reservoir has each cell at the potentials that favour it least, of those that the two crystals allow. A relaxation has settled once its forces are under 0.12 eV/Å and the next step promises under 0.03 eV, or once they are under 0.35 eV/Å and two steps have gained under 0.03 eV.", "check_against_measurements": {"summary": "The calculated electron barriers were compared with 84 published values, for cleanly laid metals and a few silicides on 16 semiconductors, and their difference between two semiconductors under one contact was 0.42 eV off (root mean square), or 0.38 eV without two partly finished cases. Diamond, SiC, GaN and ZnO were then set aside, as their barriers had been 0.6 to 1.2 eV off in separate checks of changing the contact, and on the other eleven it was 0.30 eV off, against 0.58 eV for predicting none, with barriers that were 0.16 eV too low on average, and nearly 0.4 eV on ZnS, ZnTe and CdTe. The difference between two contacts on one III–V crystal was worse than predicting none, and so was that between two nitrides or other such compounds on Si or Ge. On Ge, counting a later comparison, six of the seven contacts that were calculated under 0.35 eV measure 0.49 to 0.60. The ordered alloys, InAs, GaSb, AlSb, AlP, BP, BAs, BeTe, CdSe, the polar faces of CdS, compound contacts on any of these but Si and Ge, hole barriers, interface energies and the effect of changing the face are unchecked.", "properties": {"electron barrier": {"bar": "missed, with an error in a change of 0.42 eV, against a bar of 0.40 and 1.50 for predicting no change, once two partly finished cases are counted", "least_change_taken_as_resolved": "0.45 eV"}}, "failed": {"a barrier's change between two contacts on one III–V crystal": "an error in a change of 0.22 eV, against a bar of 0.40 and 0.17 for predicting no change", "a barrier's change between two nitrides or other such compounds on Si or Ge": "an error in a change of 0.36 eV, against a bar of 0.40 and 0.26 for predicting no change"}}, "notes": ["every interface is clean and at 0 K; the search lets the outer 3 to 4 Å of each crystal mix, which for a reactive metal can take up most or all of the contact, as that may be only 11 Å thick", "the search is short and can miss the lowest arrangement, and the barriers have no image lowering or band bending", "the k-mesh is shifted to leave out the zone's centre, so states at a band's very edge aren't sampled; a negative barrier means that the Fermi level lies in the band, and its size is rough", "VASP supplied the band edges' small steps from the k-mesh to the true extrema, and the spin–orbit shift"], "caution": "Some of these results are doubtful; see the notes after them.", "electron_barrier_eV": 0.36, "hole_barrier_eV": 1.93, "hse06_band_gap_eV": 2.29, "interface_energy_J_per_m2": -3.01, "interface_energy_with_no_reservoir_J_per_m2": -2.21, "values_are": "means over the cells", "cells_without_a_result": 0, "barrier_standard_error_eV": 0.14, "barrier_standard_error_is": "from the 0.14 eV by which such a contact's cells usually scatter", "chemical_potentials_against_the_elements_eV": {"Zn": -0.85, "Se": -0.85, "Sc": 0.0}, "cells": [{"contact_face": "(10-10)", "contact_strains_percent": [4.3, -5.4], "area_angstrom2": 68.1, "formula": "Sc37Se47Zn39", "electron_barrier_eV": 0.36, "hole_barrier_eV": 1.93, "interface_energy_J_per_m2": -3.01, "rough_electron_barriers_at_the_semiconductors_upper_and_lower_faces_from_the_field_in_its_middle_eV": [0.43, 0.29], "k_mesh": [4, 4, 1], "largest_force_eV_per_angstrom": 0.036, "relaxation_settled": true, "thickest_mixed_layer_angstrom": 6.5, "contact_atoms": 37, "contact_atoms_over_3.6_angstrom_from_the_semiconductors": 9, "structure_from_the_learned_potential": {"lattice_angstrom": [[4.007, 5.667, 0.0], [-8.015, 5.667, 0.0], [1.246, -4.655, 40.921]], "species": ["Sc", "Sc", "Sc", "Sc", "Se", "Zn", "Se", "Zn", "Sc", "Sc", "Sc", "Sc", "Sc", "Zn", "Se", "Se", "Zn", "Se", "Zn", "Se", "Sc", "Sc", "Sc", "Se", "Sc", "Zn", "Se", "Se", "Se", "Zn", "Zn", "Zn", "Se", "Zn", "Se", "Se", "Se", "Se", "Se", "Zn", "Zn", "Zn", "Se", "Se", "Se", "Zn", "Zn", "Zn", "Se", "Se", "Se", "Zn", "Zn", "Zn", "Se", "Se", "Se", "Zn", "Zn", "Zn", "Se", "Se", "Se", "Zn", "Zn", "Zn", "Se", "Se", "Se", "Zn", "Zn", "Zn", "Se", "Se", "Se", "Zn", "Zn", "Zn", "Se", "Se", "Se", "Zn", "Zn", "Zn", "Zn", "Zn", "Zn", "Se", "Se", "Se", "Se", "Se", "Se", "Sc", "Sc", "Sc", "Sc", "Zn", "Se", "Se", "Zn", "Se", "Se", "Sc", "Sc", "Sc", "Sc", "Sc", "Sc", "Sc", "Sc", "Sc", "Sc", "Sc", "Sc", "Sc", "Sc", "Sc", "Sc", "Sc", "Sc", "Sc", "Sc"], "cartesian_positions_angstrom": [[-2.751, 7.249, -18.569], [-4.68, 4.347, -18.341], [1.351, 4.348, -18.235], [-0.674, 1.506, -18.261], [-2.556, 3.091, -17.064], [-0.865, 5.852, -16.926], [-4.3, 6.302, -16.584], [-1.745, 8.474, -16.29], [-6.886, 5.771, -16.092], [-4.827, 8.797, -15.931], [1.596, 6.294, -15.692], [-0.268, 3.407, -15.499], [-3.752, 4.354, -14.728], [-1.445, 6.261, -14.54], [-6.44, 7.612, -14.122], [-4.591, 10.787, -14.056], [-2.499, 9.019, -14.047], [-2.153, 2.467, -13.751], [-3.226, 6.977, -12.947], [-4.951, 4.133, -12.285], [-5.212, 9.014, -12.209], [-0.249, 1.545, -12.134], [-0.083, 7.264, -12.102], [0.304, 4.461, -12.023], [-4.102, 5.782, -10.491], [-4.105, 10.785, -10.289], [-6.164, 7.319, -10.195], [1.877, 7.297, -10.134], [-1.833, 6.982, -10.021], [0.188, 5.481, -9.812], [-1.946, 8.479, -8.008], [-5.982, 8.482, -7.97], [-4.05, 4.36, -8.14], [-2.096, 2.862, -7.987], [-3.976, 9.874, -7.997], [0.004, 4.144, -7.895], [-2.004, 7.084, -6.011], [-6.011, 7.084, -6.011], [-2.004, 1.417, -6.011], [-4.007, 5.667, -6.011], [-8.014, 5.667, -6.011], [0.0, 5.667, -6.011], [-4.007, 4.25, -4.007], [-4.007, 9.918, -4.007], [0.0, 4.25, -4.007], [-2.004, 8.501, -4.007], [-6.011, 8.501, -4.007], [-2.004, 2.834, -4.007], [-2.004, 7.084, -2.004], [-6.011, 7.084, -2.004], [-2.004, 1.417, -2.004], [-4.007, 5.667, -2.004], [-8.014, 5.667, -2.004], [0.0, 5.667, -2.004], [-4.007, 4.25, 0.0], [-4.007, 9.918, 0.0], [0.0, 4.25, 0.0], [-2.004, 8.501, 0.0], [-6.011, 8.501, 0.0], [-2.004, 2.834, 0.0], [-2.004, 7.084, 2.004], [-6.011, 7.084, 2.004], [-2.004, 1.417, 2.004], [-4.007, 5.667, 2.004], [-8.014, 5.667, 2.004], [0.0, 5.667, 2.004], [-4.007, 4.25, 4.007], [-4.007, 9.918, 4.007], [0.0, 4.25, 4.007], [-2.004, 8.501, 4.007], [-6.011, 8.501, 4.007], [-2.004, 2.834, 4.007], [-2.004, 7.084, 6.011], [-6.011, 7.084, 6.011], [-2.004, 1.417, 6.011], [-4.007, 5.667, 6.011], [-8.014, 5.667, 6.011], [0.0, 5.667, 6.011], [-3.996, 9.95, 7.948], [-4.034, 4.124, 7.946], [0.018, 4.242, 8.059], [-1.974, 2.842, 7.994], [-5.964, 8.501, 8.032], [-2.069, 8.415, 8.071], [-7.844, 5.879, 9.762], [-4.036, 5.622, 9.776], [-0.106, 5.672, 10.041], [-2.075, 7.057, 10.127], [-5.879, 7.213, 10.121], [1.996, 7.081, 10.329], [-3.618, 9.799, 11.425], [-4.096, 4.559, 12.04], [0.037, 4.164, 12.002], [-3.905, 7.28, 12.367], [2.352, 5.296, 12.496], [-2.154, 2.931, 12.68], [-2.389, 10.169, 13.722], [0.066, 1.444, 13.942], [-1.826, 7.534, 14.017], [-4.952, 9.111, 14.259], [-0.34, 3.922, 14.617], [1.425, 6.69, 14.737], [-4.688, 6.071, 14.96], [-2.325, 5.464, 15.937], [-0.347, 8.338, 16.009], [3.5, 5.391, 16.05], [-6.432, 8.042, 16.185], [-3.396, 8.237, 16.626], [-1.369, 2.64, 16.819], [0.566, 5.388, 17.038], [-5.567, 5.205, 17.21], [-3.348, 3.95, 18.899], [0.475, 1.133, 18.886], [-1.486, 6.862, 18.764], [2.642, 3.918, 18.821], [-2.41, 9.58, 19.857], [1.502, 6.771, 19.749], [-4.486, 6.772, 19.794], [-0.377, 4.018, 19.741], [-0.492, 8.173, 21.881], [3.624, 5.38, 21.591], [-2.442, 5.429, 21.806], [1.55, 2.493, 21.746]]}, "structure_relaxed_in_r2scan": {"lattice_angstrom": [[4.007, 5.667, 0.0], [-8.015, 5.667, 0.0], [1.291, -4.63, 40.852]], "species": ["Sc", "Sc", "Sc", "Sc", "Se", "Zn", "Se", "Zn", "Sc", "Sc", "Sc", "Sc", "Sc", "Zn", "Se", "Se", "Zn", "Se", "Zn", "Se", "Sc", "Sc", "Sc", "Se", "Sc", "Zn", "Se", "Se", "Se", "Zn", "Zn", "Zn", "Se", "Zn", "Se", "Se", "Se", "Se", "Se", "Zn", "Zn", "Zn", "Se", "Se", "Se", "Zn", "Zn", "Zn", "Se", "Se", "Se", "Zn", "Zn", "Zn", "Se", "Se", "Se", "Zn", "Zn", "Zn", "Se", "Se", "Se", "Zn", "Zn", "Zn", "Se", "Se", "Se", "Zn", "Zn", "Zn", "Se", "Se", "Se", "Zn", "Zn", "Zn", "Se", "Se", "Se", "Zn", "Zn", "Zn", "Zn", "Zn", "Zn", "Se", "Se", "Se", "Se", "Se", "Se", "Sc", "Sc", "Sc", "Sc", "Zn", "Se", "Se", "Zn", "Se", "Se", "Sc", "Sc", "Sc", "Sc", "Sc", "Sc", "Sc", "Sc", "Sc", "Sc", "Sc", "Sc", "Sc", "Sc", "Sc", "Sc", "Sc", "Sc", "Sc", "Sc"], "cartesian_positions_angstrom": [[-2.792, 7.24, -18.569], [-4.782, 4.345, -18.346], [1.332, 4.36, -18.179], [-0.748, 1.462, -18.246], [-2.58, 3.087, -17.049], [-0.938, 5.85, -16.834], [-4.398, 6.298, -16.622], [-1.73, 8.411, -16.28], [-6.948, 5.812, -16.086], [-4.82, 8.817, -15.91], [1.584, 6.321, -15.645], [-0.29, 3.405, -15.487], [-3.672, 4.4, -14.769], [-1.441, 6.286, -14.493], [-6.43, 7.643, -14.098], [-4.61, 10.79, -14.025], [-2.484, 9.003, -14.099], [-2.124, 2.514, -13.693], [-3.22, 6.991, -12.928], [-4.966, 4.135, -12.342], [-5.17, 8.986, -12.188], [-0.213, 1.532, -12.165], [-0.082, 7.259, -12.119], [0.334, 4.467, -11.992], [-4.034, 5.793, -10.582], [-4.153, 10.843, -10.245], [-6.156, 7.258, -10.191], [1.928, 7.267, -10.106], [-1.791, 7.026, -9.993], [0.18, 5.482, -9.798], [-1.923, 8.51, -8.013], [-5.966, 8.454, -8.017], [-4.027, 4.381, -8.129], [-2.097, 2.874, -8.012], [-3.976, 9.875, -7.985], [0.017, 4.135, -7.88], [-2.004, 7.084, -6.011], [-6.011, 7.084, -6.011], [-2.004, 1.417, -6.011], [-4.007, 5.667, -6.011], [-8.014, 5.667, -6.011], [0.0, 5.667, -6.011], [-4.007, 4.25, -4.007], [-4.007, 9.918, -4.007], [0.0, 4.25, -4.007], [-2.004, 8.501, -4.007], [-6.011, 8.501, -4.007], [-2.004, 2.834, -4.007], [-2.004, 7.084, -2.004], [-6.011, 7.084, -2.004], [-2.004, 1.417, -2.004], [-4.007, 5.667, -2.004], [-8.014, 5.667, -2.004], [0.0, 5.667, -2.004], [-4.007, 4.25, 0.0], [-4.007, 9.918, 0.0], [0.0, 4.25, 0.0], [-2.004, 8.501, 0.0], [-6.011, 8.501, 0.0], [-2.004, 2.834, 0.0], [-2.004, 7.084, 2.004], [-6.011, 7.084, 2.004], [-2.004, 1.417, 2.004], [-4.007, 5.667, 2.004], [-8.014, 5.667, 2.004], [0.0, 5.667, 2.004], [-4.007, 4.25, 4.007], [-4.007, 9.918, 4.007], [0.0, 4.25, 4.007], [-2.004, 8.501, 4.007], [-6.011, 8.501, 4.007], [-2.004, 2.834, 4.007], [-2.004, 7.084, 6.011], [-6.011, 7.084, 6.011], [-2.004, 1.417, 6.011], [-4.007, 5.667, 6.011], [-8.014, 5.667, 6.011], [0.0, 5.667, 6.011], [-3.996, 9.944, 7.933], [-4.024, 4.122, 7.934], [0.018, 4.246, 8.05], [-1.967, 2.815, 8.052], [-5.971, 8.504, 8.051], [-2.063, 8.422, 8.089], [-7.84, 5.853, 9.783], [-4.039, 5.611, 9.784], [-0.093, 5.678, 10.059], [-2.069, 7.051, 10.096], [-5.887, 7.203, 10.1], [2.01, 7.085, 10.306], [-3.647, 9.766, 11.425], [-4.084, 4.592, 12.048], [0.026, 4.216, 12.046], [-3.912, 7.282, 12.419], [2.359, 5.287, 12.566], [-2.122, 2.946, 12.713], [-2.421, 10.173, 13.716], [0.029, 1.428, 13.978], [-1.824, 7.538, 13.993], [-4.959, 9.048, 14.281], [-0.284, 3.916, 14.636], [1.408, 6.717, 14.719], [-4.69, 6.008, 14.991], [-2.29, 5.464, 15.889], [-0.373, 8.434, 15.979], [3.512, 5.331, 16.061], [-6.458, 8.065, 16.211], [-3.414, 8.178, 16.592], [-1.39, 2.644, 16.736], [0.558, 5.44, 17.037], [-5.615, 5.225, 17.242], [-3.312, 3.965, 18.84], [0.402, 1.177, 18.896], [-1.533, 6.897, 18.789], [2.672, 3.918, 18.819], [-2.391, 9.63, 19.847], [1.473, 6.772, 19.715], [-4.558, 6.783, 19.784], [-0.342, 4.048, 19.679], [-0.493, 8.193, 21.832], [3.633, 5.412, 21.589], [-2.454, 5.439, 21.709], [1.52, 2.522, 21.772]]}}], "notes_on_the_results": {"notes": ["in cell 1 the two interfaces together are rich in the semiconductor's anions, as the search could choose among a face's endings and add atoms; a real contact with fewer to draw on could have another barrier", "in its cell the two crystals have mixed, so the interface isn't abrupt: the barrier there is that of the mixed layer found, and not of the contact's own crystal and face, and the interface energy includes the heat of that reaction, as far as this thin cell and short search let it go", "the search could add or remove atoms at the chemical potentials given, as if from a reservoir, and the interface energy includes what that gained; had the two crystals been their only source, with pure elements left over, the same cells would give −2.21 J/m², or less if those elements reacted in turn", "the calculated gap is 0.2 to 0.4 eV narrower than the measured one"]}, "run_times": ["structure search with the learned potential PET-MAD, 6 runs (123 to 209 atoms): 515 to 917 s each on 16 vCPUs (AMD EPYC).", "r²SCAN relaxation in our DFT code (123 atoms): 320 s on 16 vCPUs (Intel Xeon).", "r²SCAN single point in our DFT code (123 atoms): 885 s on 16 vCPUs (AMD EPYC)."]}